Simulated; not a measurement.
{"formula": "LaMnRhSi2", "space_group": "I-4m2", "property": "orbital make-up of the electronic states", "method": {"name": "r²SCAN, with Löwdin's projections of the states", "program": "our DFT code", "known_error": "In our tests on 61 crystals, our DFT code and VASP agreed within 0.05 eV on a centre and 1 point on a share nine times in ten, but another choice of orbitals often changes a share by 10 to 60% of itself, and typically moves a centre by 0.1 eV, or by 0.3 for an early metal's d and 0.7 for a metal's p."}, "notes": ["Our DFT code projects the states on free atoms' orbitals, made orthogonal by Löwdin's method, and our own script averages over energy, so counts and shares are approximate.", "A shell's centre is the mean energy of the middle 80% of its filled states, over all its element's atoms, and its marks are the means around their 10% and 90% points. Its count includes its share of the bonds, so a formally empty shell has one too.", "Energies are from the Fermi level, and states are counted down to −12 eV, or −17 for La 5d and Si 3p. A shell may have gaps between its marks, so its centre is a mean and needn't be a level. Weight in a distant band can pull a mark far out, and the centre too.", "Densities of states are of both spins, and are converged to about 5%, except beside narrow peaks and in dips. Those at the Fermi level are averaged over about 0.1 eV, so beside a steep edge they take in its tail.", "The rest of the states lies in shells that aren't named, such as most elements' outer s, or in no orbital, as between the atoms. Most metals' empty p shells aren't projected on, so their neighbours' counts and shares take in part of that weight.", "The d shell of La is wide enough to take in part of the neighbours' states, so its weight in the filled states and at the Fermi level can be too high.", "The f shell of La is empty in the free atom, so its count is mixed in from other states, and its weight in the filled states and at the Fermi level depends much on the projection.", "The remaining notes are on the crystal's structure and ground state.", "r²SCAN can give a metal moments that are too large, or that the real one lacks, and can choose the wrong order."], "caution": "The crystal's structure or ground state is in some doubt; see the notes after the results.", "values": {"filled_shells": {"La 5d": {"electrons_per_atom": 2.3, "centre_eV": -2.78, "lower_mark_eV": -7.9, "upper_mark_eV": -0.5}, "La 4f": {"electrons_per_atom": 0.2, "centre_eV": -2.13, "lower_mark_eV": -5.5, "upper_mark_eV": -0.4}, "Mn 3d": {"electrons_per_atom": 5.6, "centre_eV": -2.98, "lower_mark_eV": -4.5, "upper_mark_eV": -1.0}, "Rh 4d": {"electrons_per_atom": 8.4, "centre_eV": -2.99, "lower_mark_eV": -4.8, "upper_mark_eV": -1.2}, "Si 3p": {"electrons_per_atom": 3.0, "centre_eV": -3.25, "lower_mark_eV": -6.3, "upper_mark_eV": -0.9}}, "states_at_the_fermi_level_per_eV_per_atom": 0.41, "mean_states_per_eV_per_atom_in_ranges_from_the_fermi_level": {"−1.5 to 0 eV": 0.6, "−0.3 to 0 eV": 0.33, "0 to 0.3 eV": 0.44, "0 to 1.5 eV": 0.61}, "shares_at_the_fermi_level_percent": {"Rh 4d": 23, "Si 3p": 22, "Mn 3d": 22, "La 5d": 21, "La 4f": 3, "the rest": 8}, "states_at_the_fermi_level_per_eV_per_atom_of_its_element": {"La 5d": 0.44, "La 4f": 0.061, "Mn 3d": 0.46, "Rh 4d": 0.47, "Si 3p": 0.23}}, "structure": {"cell": {"a": 4.113, "c": 10.518}, "sites": [["La", "2a", 0, 0, 0], ["Mn", "2c", 0, 0.5, 0.25], ["Rh", "2d", 0, 0.5, 0.75], ["Si", "4e", 0, 0, 0.3786]], "relaxed_in": "r²SCAN", "starting_structure": "a calculated one, made by putting other elements into a structure from the Materials Project or the Crystallography Open Database and relaxing it with the learned potential PET-OMat"}, "ground_state": {"method": "r²SCAN", "program": "our DFT code", "energy_above_hull_meV_per_atom": 0, "magnetic_order": "antiferromagnetic"}, "notes_on_the_results": {"notes": ["Within 1.5 eV of the Fermi level the density of states, per eV and atom and averaged over about 0.1 eV, is highest (0.90) at +1.15 eV. Within 1.5 eV of the Fermi level it is lowest (0.31) at +0.30 eV.", "The remaining notes are on the crystal's structure and ground state.", "In its magnetic order, a distortion shifts atoms by up to 0.01 Å, which is averaged out in the structure that is given."]}, "run_times": {"this_property": ["Our DFT code, r²SCAN single point with density of states (10 atoms, 405 k-points, 2,601-point k-mesh for the density of states, spin-polarised): 1.9 min on 16 vCPUs (AMD EPYC)."]}}